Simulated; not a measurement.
{"material": "amorphous Y₀.₈Si₀.₂O₁.₆ on InGaSb₂", "family": "amorphous insulators on silicon, germanium and other cubic channels", "design": {"channel": "InGaSb2", "host": "Y", "guest": "Si", "share": 0.2, "nitrogen": 0}, "what": "one periodic stack of amorphous Y₀.₈Si₀.₂O₁.₆ and InGaSb₂(001), with two interfaces", "formula": "Ga24In24Y52O116Sb40Si13", "method": "A stack is periodic, with two abrupt interfaces on InGaSb₂(001), and has no native oxide, interlayer, hydrogen or fixed charge. Both of the channel's faces end in Ga and In. The insulator has just enough extra anions to take the electrons of the faces' cut bonds. The channel is an unstrained, ordered cell of eight atoms, and not a random alloy. The insulator was melted and quenched between the faces by the learned potential PET-MAD, with every mass set to 25 u, under restraints that keep the channel whole, its back bonds free of anions, the anions apart and the film unpolarised. Then r²SCAN relaxed it for up to about eight steps at one k-point, with the channel's inner planes held, and lined up the two sides by the potentials at their atoms. The insulator's edges are medians over 6 cells of the glass alone, which PET-MAD quenched and r²SCAN relaxed. They are from PBE0 with 1/ε∞ of exact exchange, in one snapshot of PET-MAD's zero-point and 300 K vibrations. The channel's edges are HSE06's at r²SCAN's lattice, with the valence edge raised as spin–orbit coupling raises r²SCAN's. The code is our DFT code, but for the channel's lattice and spin–orbit shift and the glass's ε∞, which are VASP's.", "check_against_measurements": {"summary": "This method failed its check, against internal photoemission from one group on 12 channels and photoemission from seven groups on silicon. Between channels, a change in the insulator's conduction edge over the channel's valence edge was 0.68 eV off (root mean square), where 0.5 was allowed and predicting no change gives 0.70. A change of insulator was 0.69 eV off for electrons, against 0.64, and 0.87 for holes, against 0.92. Without silica, both were about twice as far off as predicting no change. Against internal photoemission, the conduction edges of insulators other than silica lay 0.5 eV too low on silicon, on average, and 0.5 eV too high on germanium. Barriers for holes were 0.7 eV too high on average, and Al₂O₃'s and HfO₂'s on silicon 0.9 to 2.3 eV too high. Nine of the alloy channels weren't compared, SiGe among them. The channel's gap, which the barrier for electrons subtracts, is unchecked, as are the density, the permittivity and the bonds.", "properties": {}}, "caveats": ["The potential feels no long-range field, and it sets where the ions near the interface end up, and so the interface's dipole. Melting eight pairs again in r²SCAN moved their mean barriers by up to 0.7 eV, and the standard errors leave that out.", "A stack has a gap if r²SCAN gives it over 0.3 eV at its one k-point. The others are averaged in, and the mean is unsound if they are the majority.", "By our own rule, a cell is partly crystallised if its cations' strongest Bragg peak is over half a perfect crystal's. Glassy ones have 0.15 to 0.4 of it, and some lie between.", "The hybrid's gaps of these glasses can miss those of real films by about 2 eV either way. Silica's is 9.9 eV against a measured 8.9 (Afanas'ev and Stesmans, 2000)."], "caution": "Some of these results are doubtful; see the notes after them.", "this_stack": {"electron_barrier_ev": 3.056, "hole_barrier_ev": 3.094, "r2scan_gap_at_one_k_point_ev": 1.024}, "mean_of_all_stacks": {"electron_barrier_ev": 3.152, "hole_barrier_ev": 2.999, "percent_with_a_gap": 100.0}, "partly_crystallised": false, "strongest_bragg_peak_of_the_cations": 0.269, "mean_atom_of_the_channel_faces": {"bonds_to_insulator_anions": 2.062, "bonds_to_insulator_cations": 0.0, "bonds_along_the_face": 0.0, "share_with_under_four_bonds": 0.0}, "largest_force_left_ev_angstrom": 0.019, "quench_ps": 13.8, "structure_from_learned_potential": {"lattice_angstrom": [[12.697, 0.0, 0.0], [0.0, 12.697, 0.0], [0.0, 0.0, 34.824]], "sites_fractional": [["Ga", 0.9941, 0.998, 0.4441], ["In", 0.2733, 0.2749, 0.4552], ["Ga", 0.9943, 0.4804, 0.4506], ["In", 0.2725, 0.8152, 0.4666], ["Ga", 0.4907, 0.9751, 0.4581], ["In", 0.7792, 0.2968, 0.453], ["Ga", 0.4571, 0.4931, 0.4595], ["In", 0.7916, 0.8, 0.4534], ["Sb", 0.1215, 0.3706, 0.4072], ["Sb", 0.3919, 0.125, 0.4133], ["Sb", 0.1269, 0.875, 0.4087], ["Sb", 0.373, 0.6458, 0.4157], ["Sb", 0.6021, 0.3824, 0.4149], ["Sb", 0.8823, 0.1428, 0.406], ["Sb", 0.619, 0.8742, 0.4101], ["Sb", 0.8896, 0.6334, 0.4115], ["Ga", 0.0035, 0.2532, 0.3614], ["In", 0.2562, 0.0087, 0.3647], ["Ga", 0.003, 0.7504, 0.3639], ["In", 0.2569, 0.5102, 0.3663], ["Ga", 0.503, 0.2503, 0.3657], ["In", 0.7498, 0.004, 0.3648], ["Ga", 0.4994, 0.747, 0.366], ["In", 0.7471, 0.5039, 0.3676], ["Sb", 0.1164, 0.125, 0.319], ["Sb", 0.3836, 0.375, 0.319], ["Sb", 0.1164, 0.625, 0.319], ["Sb", 0.3836, 0.875, 0.319], ["Sb", 0.6164, 0.125, 0.319], ["Sb", 0.8836, 0.375, 0.319], ["Sb", 0.6164, 0.625, 0.319], ["Sb", 0.8836, 0.875, 0.319], ["Ga", 0.0, 0.0, 0.2735], ["In", 0.25, 0.25, 0.2735], ["Ga", 0.0, 0.5, 0.2735], ["In", 0.25, 0.75, 0.2735], ["Ga", 0.5, 0.0, 0.2735], ["In", 0.75, 0.25, 0.2735], ["Ga", 0.5, 0.5, 0.2735], ["In", 0.75, 0.75, 0.2735], ["Sb", 0.1164, 0.375, 0.2279], ["Sb", 0.3836, 0.125, 0.2279], ["Sb", 0.1164, 0.875, 0.2279], ["Sb", 0.3836, 0.625, 0.2279], ["Sb", 0.6164, 0.375, 0.2279], ["Sb", 0.8836, 0.125, 0.2279], ["Sb", 0.6164, 0.875, 0.2279], ["Sb", 0.8836, 0.625, 0.2279], ["Ga", 0.0, 0.25, 0.1823], ["In", 0.25, 0.0, 0.1823], ["Ga", 0.0, 0.75, 0.1823], ["In", 0.25, 0.5, 0.1823], ["Ga", 0.5, 0.25, 0.1823], ["In", 0.75, 0.0, 0.1823], ["Ga", 0.5, 0.75, 0.1823], ["In", 0.75, 0.5, 0.1823], ["Sb", 0.1164, 0.125, 0.1367], ["Sb", 0.3836, 0.375, 0.1367], ["Sb", 0.1164, 0.625, 0.1367], ["Sb", 0.3836, 0.875, 0.1367], ["Sb", 0.6164, 0.125, 0.1367], ["Sb", 0.8836, 0.375, 0.1367], ["Sb", 0.6164, 0.625, 0.1367], ["Sb", 0.8836, 0.875, 0.1367], ["Ga", 0.0031, 0.9998, 0.0899], ["In", 0.2671, 0.2339, 0.0915], ["Ga", 0.9947, 0.4981, 0.0927], ["In", 0.2569, 0.7497, 0.0885], ["Ga", 0.5001, 0.9966, 0.0887], ["In", 0.7533, 0.2529, 0.0888], ["Ga", 0.5036, 0.4981, 0.0907], ["In", 0.7509, 0.7512, 0.0908], ["Sb", 0.1163, 0.3585, 0.0555], ["Sb", 0.3904, 0.1203, 0.0358], ["Sb", 0.1378, 0.896, 0.0438], ["Sb", 0.3985, 0.6241, 0.0437], ["Sb", 0.6274, 0.3895, 0.0422], ["Sb", 0.8887, 0.1249, 0.0438], ["Sb", 0.627, 0.8822, 0.0434], ["Sb", 0.8816, 0.6218, 0.0454], ["Ga", 0.0363, 0.2267, 0.003], ["In", 0.2264, 0.0417, 0.9796], ["Ga", 0.037, 0.7329, 0.0153], ["In", 0.227, 0.5069, 0.0168], ["Ga", 0.5393, 0.2381, 0.999], ["In", 0.7386, 0.0285, 0.9953], ["Ga", 0.5205, 0.753, 0.997], ["In", 0.721, 0.553, 0.991], ["O", 0.3037, 0.38, 0.7139], ["O", 0.2133, 0.7207, 0.5104], ["O", 0.3222, 0.1267, 0.8522], ["O", 0.4004, 0.1546, 0.668], ["O", 0.7918, 0.3595, 0.7166], ["Y", 0.5962, 0.8788, 0.6743], ["O", 0.0412, 0.5002, 0.9294], ["O", 0.925, 0.05, 0.8936], ["Y", 0.1804, 0.3334, 0.7568], ["O", 0.7679, 0.9362, 0.6551], ["O", 0.8846, 0.0454, 0.7122], ["O", 0.9308, 0.4473, 0.5742], ["O", 0.0035, 0.84, 0.5614], ["O", 0.3884, 0.8727, 0.6534], ["O", 0.7164, 0.4608, 0.5356], ["O", 0.1392, 0.6341, 0.9995], ["Y", 0.6631, 0.2507, 0.9214], ["O", 0.8754, 0.4172, 0.4718], ["Y", 0.4826, 0.3873, 0.8449], ["O", 0.5684, 0.0029, 0.6085], ["O", 0.5959, 0.2108, 0.6779], ["Y", 0.0113, 0.5168, 0.8015], ["Si", 0.2386, 0.0459, 0.8744], ["O", 0.7852, 0.6091, 0.6796], ["Y", 0.0814, 0.0822, 0.7382], ["Y", 0.4518, 0.3834, 0.7486], ["O", 0.5728, 0.6918, 0.6642], ["O", 0.461, 0.2003, 0.7385], ["O", 0.3298, 0.4267, 0.4756], ["Si", 0.93, 0.2605, 0.7981], ["O", 0.9836, 0.8776, 0.8538], ["O", 0.5906, 0.8099, 0.5534], ["Y", 0.2699, 0.2258, 0.5651], ["Si", 0.3656, 0.6272, 0.8763], ["O", 0.537, 0.5531, 0.5002], ["O", 0.4474, 0.9261, 0.87], ["O", 0.3953, 0.5476, 0.841], ["Y", 0.3224, 0.8467, 0.7157], ["O", 0.118, 0.3267, 0.9009], ["Y", 0.4894, 0.0897, 0.8736], ["O", 0.1125, 0.4946, 0.7366], ["Y", 0.3808, 0.8541, 0.8181], ["O", 0.1345, 0.2288, 0.7056], ["Si", 0.3348, 0.8157, 0.6174], ["O", 0.7559, 0.5338, 0.9321], ["Y", 0.8736, 0.721, 0.8525], ["O", 0.296, 0.5751, 0.9104], ["O", 0.9465, 0.7474, 0.6276], ["Y", 0.4851, 0.9637, 0.5512], ["O", 0.2208, 0.175, 0.5014], ["Y", 0.9512, 0.4431, 0.7134], ["Y", 0.0792, 0.3938, 0.6084], ["O", 0.6628, 0.1999, 0.5831], ["O", 0.9806, 0.985, 0.6486], ["O", 0.6982, 0.0996, 0.7555], ["Y", 0.5664, 0.9582, 0.7613], ["O", 0.2955, 0.7138, 0.85], ["O", 0.9555, 0.2761, 0.6158], ["Y", 0.0933, 0.8008, 0.7561], ["O", 0.385, 0.9646, 0.7688], ["O", 0.5297, 0.0822, 0.8122], ["Y", 0.3875, 0.4201, 0.9318], ["O", 0.7557, 0.7636, 0.5094], ["O", 0.658, 0.1677, 0.9797], ["Y", 0.6156, 0.6224, 0.9053], ["O", 0.2107, 0.3951, 0.5585], ["Si", 0.4976, 0.1464, 0.6987], ["O", 0.6054, 0.6601, 0.9694], ["O", 0.4324, 0.1312, 0.5609], ["O", 0.1976, 0.7996, 0.9156], ["O", 0.2177, 0.4173, 0.9614], ["Y", 0.2663, 0.2741, 0.6656], ["O", 0.1595, 0.9327, 0.715], ["O", 0.8885, 0.6573, 0.5669], ["O", 0.0012, 0.7658, 0.9663], ["O", 0.958, 0.7884, 0.7178], ["O", 0.6841, 0.6694, 0.8472], ["Y", 0.1225, 0.6569, 0.937], ["O", 0.3553, 0.3144, 0.798], ["O", 0.995, 0.3487, 0.7722], ["Y", 0.5914, 0.1998, 0.5247], ["O", 0.7528, 0.1997, 0.5005], ["O", 0.5837, 0.4916, 0.7242], ["O", 0.0108, 0.9489, 0.7778], ["O", 0.4339, 0.8347, 0.9699], ["O", 0.3987, 0.6964, 0.6159], ["Y", 0.2145, 0.2902, 0.85], ["O", 0.4688, 0.5225, 0.6475], ["Y", 0.7373, 0.0337, 0.5997], ["Si", 0.7134, 0.8383, 0.5433], ["O", 0.5821, 0.2534, 0.8638], ["Y", 0.0187, 0.1241, 0.6078], ["Y", 0.1296, 0.7898, 0.8576], ["O", 0.8073, 0.302, 0.7987], ["O", 0.8151, 0.9649, 0.9502], ["O", 0.8972, 0.5368, 0.8475], ["O", 0.5408, 0.0529, 0.4979], ["Y", 0.9444, 0.8716, 0.9243], ["Y", 0.8848, 0.4601, 0.903], ["Y", 0.7221, 0.4498, 0.7662], ["Y", 0.8795, 0.572, 0.6264], ["O", 0.0024, 0.4908, 0.6557], ["O", 0.2859, 0.7621, 0.7718], ["O", 0.5888, 0.3622, 0.7916], ["O", 0.0124, 0.7013, 0.8907], ["Si", 0.5885, 0.471, 0.5344], ["O", 0.8825, 0.1001, 0.5697], ["O", 0.7835, 0.7901, 0.798], ["Y", 0.2328, 0.5509, 0.6965], ["O", 0.54, 0.5316, 0.5722], ["Y", 0.8112, 0.7105, 0.7299], ["Y", 0.8778, 0.5295, 0.5252], ["O", 0.1702, 0.7209, 0.7004], ["O", 0.9424, 0.1467, 0.7762], ["Y", 0.0667, 0.8226, 0.6661], ["O", 0.3816, 0.299, 0.608], ["Y", 0.2642, 0.5931, 0.8002], ["O", 0.4151, 0.8772, 0.4873], ["Si", 0.913, 0.775, 0.5833], ["Si", 0.1463, 0.0717, 0.5123], ["Si", 0.4549, 0.6475, 0.6552], ["O", 0.717, 0.9678, 0.5366], ["O", 0.7946, 0.041, 0.8259], ["O", 0.2303, 0.9392, 0.8476], ["O", 0.3499, 0.3383, 0.8821], ["Si", 0.8656, 0.0125, 0.6679], ["O", 0.8809, 0.5502, 0.7557], ["O", 0.0906, 0.6759, 0.8044], ["O", 0.0129, 0.324, 0.9628], ["O", 0.5028, 0.2991, 0.9526], ["O", 0.189, 0.1646, 0.7807], ["O", 0.708, 0.8698, 0.7295], ["O", 0.8321, 0.2951, 0.9087], ["O", 0.3799, 0.5462, 0.7582], ["O", 0.1688, 0.4385, 0.8142], ["O", 0.0314, 0.0758, 0.4898], ["O", 0.2058, 0.812, 0.6178], ["O", 0.1297, 0.1129, 0.8729], ["Y", 0.3626, 0.8468, 0.917], ["Si", 0.6698, 0.7274, 0.806], ["Y", 0.3616, 0.4666, 0.5988], ["O", 0.23, 0.4545, 0.6419], ["Y", 0.1715, 0.8384, 0.5524], ["O", 0.0954, 0.1341, 0.9669], ["O", 0.0447, 0.5315, 0.4967], ["Y", 0.3618, 0.1338, 0.7872], ["O", 0.6674, 0.6386, 0.7707], ["Y", 0.6464, 0.5128, 0.6665], ["Y", 0.7642, 0.985, 0.8872], ["O", 0.5276, 0.4782, 0.8988], ["O", 0.5346, 0.3577, 0.5259], ["O", 0.6398, 0.0866, 0.903], ["O", 0.4972, 0.8234, 0.7236], ["O", 0.3785, 0.6648, 0.6917], ["O", 0.5369, 0.0251, 0.7026], ["O", 0.8214, 0.1257, 0.6495], ["Y", 0.2158, 0.5256, 0.514], ["Y", 0.8296, 0.9706, 0.767], ["O", 0.7536, 0.4423, 0.6262], ["O", 0.795, 0.8348, 0.581], ["O", 0.3587, 0.8523, 0.5726], ["O", 0.5588, 0.7944, 0.7999], ["O", 0.2844, 0.0217, 0.9183], ["O", 0.1649, 0.2317, 0.6153], ["Si", 0.105, 0.3938, 0.9405], ["Y", 0.6748, 0.1872, 0.8116], ["Y", 0.5048, 0.657, 0.7427], ["Y", 0.4691, 0.6748, 0.5481], ["Y", 0.9887, 0.2001, 0.9096], ["Y", 0.8525, 0.0624, 0.5118], ["O", 0.8017, 0.8148, 0.8948], ["O", 0.1347, 0.085, 0.5588], ["O", 0.1981, 0.9558, 0.505], ["O", 0.3328, 0.5803, 0.5523], ["Y", 0.5077, 0.1762, 0.6158], ["O", 0.4589, 0.7001, 0.8938], ["Y", 0.7554, 0.1929, 0.7067], ["O", 0.8785, 0.9348, 0.4671], ["Y", 0.8092, 0.321, 0.5899], ["Y", 0.9912, 0.0441, 0.8341], ["O", 0.9821, 0.2405, 0.8405]]}, "structure_after_r2scan": {"lattice_angstrom": [[12.697, 0.0, 0.0], [0.0, 12.697, 0.0], [0.0, 0.0, 34.824]], "sites_fractional": [["Ga", 0.9863, 0.9898, 0.445], ["In", 0.2666, 0.2623, 0.4561], ["Ga", 0.9915, 0.4748, 0.4512], ["In", 0.2712, 0.8045, 0.4677], ["Ga", 0.4853, 0.9713, 0.4576], ["In", 0.775, 0.2876, 0.4571], ["Ga", 0.4536, 0.4816, 0.4595], ["In", 0.7852, 0.7886, 0.4535], ["Sb", 0.1197, 0.365, 0.4082], ["Sb", 0.389, 0.1211, 0.4127], ["Sb", 0.1232, 0.8693, 0.4104], ["Sb", 0.3742, 0.64, 0.4163], ["Sb", 0.6014, 0.3741, 0.416], ["Sb", 0.8791, 0.1388, 0.4077], ["Sb", 0.6157, 0.869, 0.4106], ["Sb", 0.8895, 0.6288, 0.4114], ["Ga", 0.0, 0.2496, 0.3619], ["In", 0.2505, 0.0032, 0.3653], ["Ga", 0.0017, 0.7488, 0.3638], ["In", 0.2539, 0.5072, 0.3669], ["Ga", 0.5014, 0.2478, 0.3653], ["In", 0.7466, 0.0009, 0.3655], ["Ga", 0.4976, 0.7442, 0.3655], ["In", 0.7445, 0.5006, 0.3683], ["Sb", 0.1164, 0.125, 0.319], ["Sb", 0.3836, 0.375, 0.319], ["Sb", 0.1164, 0.625, 0.319], ["Sb", 0.3836, 0.875, 0.319], ["Sb", 0.6164, 0.125, 0.319], ["Sb", 0.8836, 0.375, 0.319], ["Sb", 0.6164, 0.625, 0.319], ["Sb", 0.8836, 0.875, 0.319], ["Ga", 0.0, 0.0, 0.2735], ["In", 0.25, 0.25, 0.2735], ["Ga", 0.0, 0.5, 0.2735], ["In", 0.25, 0.75, 0.2735], ["Ga", 0.5, 0.0, 0.2735], ["In", 0.75, 0.25, 0.2735], ["Ga", 0.5, 0.5, 0.2735], ["In", 0.75, 0.75, 0.2735], ["Sb", 0.1164, 0.375, 0.2279], ["Sb", 0.3836, 0.125, 0.2279], ["Sb", 0.1164, 0.875, 0.2279], ["Sb", 0.3836, 0.625, 0.2279], ["Sb", 0.6164, 0.375, 0.2279], ["Sb", 0.8836, 0.125, 0.2279], ["Sb", 0.6164, 0.875, 0.2279], ["Sb", 0.8836, 0.625, 0.2279], ["Ga", 0.0, 0.25, 0.1823], ["In", 0.25, 0.0, 0.1823], ["Ga", 0.0, 0.75, 0.1823], ["In", 0.25, 0.5, 0.1823], ["Ga", 0.5, 0.25, 0.1823], ["In", 0.75, 0.0, 0.1823], ["Ga", 0.5, 0.75, 0.1823], ["In", 0.75, 0.5, 0.1823], ["Sb", 0.1164, 0.125, 0.1367], ["Sb", 0.3836, 0.375, 0.1367], ["Sb", 0.1164, 0.625, 0.1367], ["Sb", 0.3836, 0.875, 0.1367], ["Sb", 0.6164, 0.125, 0.1367], ["Sb", 0.8836, 0.375, 0.1367], ["Sb", 0.6164, 0.625, 0.1367], ["Sb", 0.8836, 0.875, 0.1367], ["Ga", 0.0031, 0.9986, 0.0902], ["In", 0.2642, 0.2362, 0.091], ["Ga", 0.9933, 0.4976, 0.0926], ["In", 0.2567, 0.7485, 0.0886], ["Ga", 0.4979, 0.9959, 0.0883], ["In", 0.7534, 0.2522, 0.0888], ["Ga", 0.5035, 0.4966, 0.091], ["In", 0.749, 0.7526, 0.0906], ["Sb", 0.106, 0.3521, 0.0548], ["Sb", 0.383, 0.1154, 0.0361], ["Sb", 0.1332, 0.8898, 0.0435], ["Sb", 0.3908, 0.6155, 0.0439], ["Sb", 0.6237, 0.3855, 0.0426], ["Sb", 0.8817, 0.1165, 0.0442], ["Sb", 0.6175, 0.8756, 0.0431], ["Sb", 0.8749, 0.6171, 0.0457], ["Ga", 0.0269, 0.2163, 0.0028], ["In", 0.2193, 0.0318, 0.9803], ["Ga", 0.0306, 0.7266, 0.016], ["In", 0.2192, 0.4977, 0.0158], ["Ga", 0.5334, 0.231, 0.0008], ["In", 0.7299, 0.0194, 0.9956], ["Ga", 0.5083, 0.7433, 0.9976], ["In", 0.7129, 0.548, 0.9917], ["O", 0.2843, 0.3665, 0.7149], ["O", 0.2189, 0.7077, 0.5121], ["O", 0.3073, 0.1108, 0.8526], ["O", 0.3879, 0.1382, 0.6685], ["O", 0.7663, 0.3512, 0.7142], ["Y", 0.577, 0.8625, 0.6744], ["O", 0.0305, 0.4868, 0.9304], ["O", 0.9075, 0.0384, 0.8941], ["Y", 0.1554, 0.3171, 0.7547], ["O", 0.7564, 0.9217, 0.6565], ["O", 0.8741, 0.0286, 0.7132], ["O", 0.9209, 0.4404, 0.5726], ["O", 0.0044, 0.8226, 0.5666], ["O", 0.3869, 0.8522, 0.6549], ["O", 0.7096, 0.4472, 0.5353], ["O", 0.1328, 0.6273, 0.0005], ["Y", 0.6489, 0.2369, 0.9215], ["O", 0.8726, 0.4103, 0.4722], ["Y", 0.469, 0.3711, 0.8456], ["O", 0.5586, 0.9833, 0.6098], ["O", 0.584, 0.1925, 0.6793], ["Y", 0.9948, 0.501, 0.8011], ["Si", 0.2231, 0.0309, 0.8746], ["O", 0.7904, 0.5714, 0.6831], ["Y", 0.0655, 0.0635, 0.7382], ["Y", 0.4344, 0.3675, 0.7499], ["O", 0.5657, 0.6653, 0.6706], ["O", 0.4454, 0.1842, 0.739], ["O", 0.3273, 0.4137, 0.476], ["Si", 0.9126, 0.2451, 0.7974], ["O", 0.9701, 0.8645, 0.8557], ["O", 0.586, 0.7899, 0.554], ["Y", 0.2603, 0.2078, 0.5655], ["Si", 0.3502, 0.612, 0.8779], ["O", 0.5294, 0.5405, 0.5012], ["O", 0.4326, 0.9113, 0.8705], ["O", 0.3764, 0.5287, 0.8436], ["Y", 0.3072, 0.8275, 0.717], ["O", 0.1064, 0.3139, 0.8998], ["Y", 0.4756, 0.075, 0.8735], ["O", 0.0891, 0.4796, 0.7345], ["Y", 0.3669, 0.8374, 0.8187], ["O", 0.1219, 0.207, 0.705], ["Si", 0.3352, 0.7947, 0.6186], ["O", 0.7452, 0.5247, 0.9332], ["Y", 0.8602, 0.7061, 0.8526], ["O", 0.2822, 0.5619, 0.9129], ["O", 0.9315, 0.7294, 0.63], ["Y", 0.4851, 0.9474, 0.5491], ["O", 0.2138, 0.1592, 0.5019], ["Y", 0.9241, 0.4451, 0.7107], ["Y", 0.068, 0.3754, 0.6051], ["O", 0.6529, 0.1815, 0.5843], ["O", 0.971, 0.9674, 0.65], ["O", 0.6844, 0.0841, 0.7549], ["Y", 0.5511, 0.9397, 0.7618], ["O", 0.281, 0.6977, 0.851], ["O", 0.9428, 0.2568, 0.605], ["Y", 0.0782, 0.7834, 0.7569], ["O", 0.3688, 0.9473, 0.7695], ["O", 0.5141, 0.0654, 0.8122], ["Y", 0.3755, 0.4041, 0.9322], ["O", 0.7537, 0.7495, 0.5098], ["O", 0.6512, 0.1605, 0.9814], ["Y", 0.6023, 0.6089, 0.9058], ["O", 0.2031, 0.3756, 0.5574], ["Si", 0.4838, 0.1297, 0.6995], ["O", 0.5953, 0.6514, 0.9703], ["O", 0.4277, 0.1137, 0.5605], ["O", 0.1837, 0.786, 0.9159], ["O", 0.2063, 0.4005, 0.9618], ["Y", 0.2539, 0.2584, 0.6652], ["O", 0.1447, 0.9141, 0.7158], ["O", 0.8808, 0.6466, 0.5672], ["O", 0.9922, 0.7565, 0.9671], ["O", 0.944, 0.7689, 0.7182], ["O", 0.6701, 0.6539, 0.8477], ["Y", 0.1091, 0.6447, 0.9378], ["O", 0.3449, 0.2961, 0.8004], ["O", 0.975, 0.3343, 0.7715], ["Y", 0.5805, 0.1907, 0.5263], ["O", 0.752, 0.201, 0.5081], ["O", 0.5695, 0.4705, 0.7264], ["O", 0.9952, 0.9314, 0.7787], ["O", 0.4217, 0.825, 0.9705], ["O", 0.4008, 0.6762, 0.6173], ["Y", 0.2047, 0.2762, 0.8485], ["O", 0.4695, 0.495, 0.6474], ["Y", 0.7282, 0.0157, 0.6007], ["Si", 0.7073, 0.8222, 0.5436], ["O", 0.568, 0.2356, 0.8643], ["Y", 0.008, 0.1051, 0.6068], ["Y", 0.1149, 0.7749, 0.8581], ["O", 0.7893, 0.2848, 0.7972], ["O", 0.8012, 0.9495, 0.9508], ["O", 0.8845, 0.5224, 0.8486], ["O", 0.5408, 0.0467, 0.4969], ["Y", 0.9308, 0.8571, 0.9242], ["Y", 0.8728, 0.4487, 0.9043], ["Y", 0.7049, 0.4347, 0.7678], ["Y", 0.8693, 0.5516, 0.6236], ["O", 0.9931, 0.4713, 0.653], ["O", 0.2668, 0.7469, 0.7731], ["O", 0.5737, 0.345, 0.793], ["O", 0.9971, 0.688, 0.8921], ["Si", 0.5816, 0.4616, 0.5357], ["O", 0.8752, 0.0644, 0.5698], ["O", 0.7707, 0.7728, 0.7981], ["Y", 0.212, 0.5319, 0.6941], ["O", 0.5375, 0.5254, 0.5732], ["Y", 0.7957, 0.695, 0.7301], ["Y", 0.8712, 0.5247, 0.5237], ["O", 0.1581, 0.704, 0.7012], ["O", 0.9275, 0.1305, 0.7765], ["Y", 0.0554, 0.8057, 0.6667], ["O", 0.3705, 0.2775, 0.6089], ["Y", 0.2508, 0.5772, 0.8009], ["O", 0.4113, 0.8749, 0.4883], ["Si", 0.9064, 0.7615, 0.5854], ["Si", 0.1394, 0.0557, 0.513], ["Si", 0.4519, 0.6189, 0.6563], ["O", 0.702, 0.9514, 0.5367], ["O", 0.7765, 0.0244, 0.8261], ["O", 0.2167, 0.9229, 0.8487], ["O", 0.338, 0.3198, 0.8832], ["Si", 0.856, 0.9962, 0.6687], ["O", 0.862, 0.5393, 0.7588], ["O", 0.0736, 0.6601, 0.8056], ["O", 0.0021, 0.3093, 0.962], ["O", 0.4939, 0.2886, 0.9544], ["O", 0.172, 0.1516, 0.7816], ["O", 0.6926, 0.853, 0.7306], ["O", 0.8174, 0.2842, 0.9095], ["O", 0.3723, 0.5305, 0.7617], ["O", 0.1545, 0.4225, 0.8124], ["O", 0.0231, 0.0613, 0.492], ["O", 0.2064, 0.7909, 0.6192], ["O", 0.1134, 0.0964, 0.8729], ["Y", 0.3486, 0.8331, 0.9175], ["Si", 0.6559, 0.7123, 0.8065], ["Y", 0.3576, 0.4455, 0.5988], ["O", 0.2221, 0.4349, 0.6405], ["Y", 0.1707, 0.8235, 0.5539], ["O", 0.0882, 0.1214, 0.9692], ["O", 0.0409, 0.5238, 0.4978], ["Y", 0.345, 0.1165, 0.7872], ["O", 0.6517, 0.6228, 0.7716], ["Y", 0.6475, 0.476, 0.6701], ["Y", 0.7478, 0.9702, 0.8882], ["O", 0.5163, 0.4631, 0.8996], ["O", 0.5236, 0.3484, 0.5309], ["O", 0.6229, 0.0708, 0.9053], ["O", 0.4806, 0.8053, 0.7249], ["O", 0.3671, 0.6341, 0.6907], ["O", 0.5205, 0.0077, 0.7037], ["O", 0.8155, 0.1104, 0.6502], ["Y", 0.2123, 0.5094, 0.514], ["Y", 0.8134, 0.9548, 0.7672], ["O", 0.7464, 0.4204, 0.6243], ["O", 0.7901, 0.8237, 0.5811], ["O", 0.3605, 0.8324, 0.574], ["O", 0.5477, 0.7832, 0.8017], ["O", 0.2684, 0.0076, 0.9189], ["O", 0.1524, 0.2162, 0.6155], ["Si", 0.0945, 0.3792, 0.9397], ["Y", 0.6575, 0.1713, 0.8107], ["Y", 0.4944, 0.6361, 0.7405], ["Y", 0.458, 0.6618, 0.5491], ["Y", 0.9722, 0.1898, 0.9074], ["Y", 0.8399, 0.0488, 0.512], ["O", 0.7876, 0.8002, 0.8948], ["O", 0.1301, 0.0677, 0.5597], ["O", 0.1912, 0.9399, 0.5059], ["O", 0.3247, 0.5611, 0.5543], ["Y", 0.4974, 0.1536, 0.6163], ["O", 0.4446, 0.6846, 0.8951], ["Y", 0.7437, 0.1779, 0.7066], ["O", 0.8715, 0.9232, 0.4677], ["Y", 0.7949, 0.3097, 0.5821], ["Y", 0.9746, 0.0288, 0.8344], ["O", 0.9617, 0.2271, 0.8405]]}, "definitions": "The barrier for holes is the channel's valence edge less the insulator's, and that for electrons is the insulator's conduction edge less the channel's. By our own rule, the glass's valence edge passes over one filled level for every 20 anions, which in oxides usually puts it 0.2 to 0.7 eV under the highest, and with nitrogen can put it further. Its conduction edge passes over up to as many empty levels that are spread over fewer than ten atoms.", "notes_on_the_results": {"caveats": ["The channel has next to no gap in this calculation, and any that the real one has would lower the barrier for electrons."]}, "run_times": ["r²SCAN and HSE06 on the channel's crystal in our DFT code (8 atoms): 296 s on 16 vCPUs (Intel Xeon).", "melt, quench and vibrations of the glass with PET-MAD, 6 runs (104 atoms): 2,905 to 3,006 s each on 4 vCPUs (AMD EPYC).", "r²SCAN relaxation of the glass in our DFT code, 6 runs (104 atoms): 149 to 583 s each on 16 vCPUs (AMD EPYC, Intel Xeon).", "levels of the glass in our DFT code, once with HSE06 and twice with dielectric-dependent PBE0, 6 runs (104 atoms): 224 to 432 s each on 16 vCPUs (AMD EPYC, Intel Xeon).", "melt and quench of the insulator on the channel with PET-MAD, 10 runs (269 atoms): 813 to 1,860 s each on 16 vCPUs (AMD EPYC).", "r²SCAN relaxation of the stack in our DFT code, 10 runs (269 atoms): 345 to 575 s each on 16 vCPUs (AMD EPYC, Intel Xeon)."]}